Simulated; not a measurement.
{"formula": "C13H9Fe2NO6S", "space_group": "P-1", "property": "spin–orbit splittings at the band edges", "method": {"name": "r²SCAN with spin–orbit coupling", "program": "dft", "known_error": "In our tests on 11 semiconductors with no atom heavier than tellurium, r²SCAN's split-off energies were typically 5% under the measured ones (in Carrier and Wei, arXiv:cond-mat/0403409), while its gaps are usually too narrow, and its spin splittings have had only one test against measurement (Sakano et al., arXiv:1205.3005)."}, "notes": ["The bands, and so the gap, were made self-consistent with spin–orbit coupling, with no atom moved.", "The crystal has an inversion, which with time reversal keeps every level twofold, so no band's spins are split.", "Coordinates of k are in the reciprocal axes of the conventional cell.", "The remaining notes are on the crystal's structure and ground state.", "In a crystal of molecules, the gap in r²SCAN+rVV10 was typically 35 to 45% narrower than by G₀W₀ in our tests."], "values": {"r²SCAN_gap_without_the_coupling_eV": 2.46, "r²SCAN_gap_with_the_coupling_eV": 2.46, "valence_top_at": "near k = (0.25, −0.5, 0.5)", "conduction_bottom_at": "zone-boundary point k = (0.5, −0.5, 0.5)", "valence_spin_splitting_meV": 0, "valence_spin_splitting_coefficient_α_eV_Å": 0, "conduction_spin_splitting_meV": 0, "conduction_spin_splitting_coefficient_α_eV_Å": 0}, "structure": {"cell": {"a": 7.774, "b": 8.133, "c": 12.375, "alpha": 97.61, "beta": 94.07, "gamma": 108.63}, "sites": [["N", "2i", 0.0637, 0.2098, 0.3], ["H", "2i", 0.0367, 0.3907, 0.425], ["H", "2i", 0.0346, 0.0637, 0.9167], ["H", "2i", 0.1417, 0.8898, 0.155], ["H", "2i", 0.1561, 0.2261, 0.7441], ["H", "2i", 0.1902, 0.8266, 0.4897], ["H", "2i", 0.2892, 0.1446, 0.5744], ["H", "2i", 0.3029, 0.6751, 0.0507], ["H", "2i", 0.4089, 0.7985, 0.1799], ["H", "2i", 0.4534, 0.2391, 0.9248], ["Fe", "2i", 0.2384, 0.3998, 0.2293], ["Fe", "2i", 0.5056, 0.2826, 0.2193], ["C", "2i", 0.0089, 0.0392, 0.2532], ["C", "2i", 0.0093, 0.7474, 0.6094], ["C", "2i", 0.08, 0.9919, 0.1489], ["C", "2i", 0.0722, 0.4831, 0.1818], ["C", "2i", 0.117, 0.0911, 0.703], ["C", "2i", 0.1358, 0.8693, 0.5622], ["C", "2i", 0.1907, 0.0456, 0.6096], ["C", "2i", 0.3361, 0.5514, 0.3491], ["C", "2i", 0.3389, 0.5664, 0.6741], ["C", "2i", 0.3545, 0.817, 0.8532], ["C", "2i", 0.4172, 0.5384, 0.1527], ["C", "2i", 0.433, 0.1291, 0.3066], ["C", "2i", 0.4219, 0.7043, 0.1118], ["O", "2i", 0.0296, 0.4524, 0.8505], ["O", "2i", 0.2332, 0.4651, 0.6077], ["O", "2i", 0.2612, 0.8803, 0.8981], ["O", "2i", 0.3832, 0.0274, 0.3639], ["O", "2i", 0.4041, 0.6551, 0.4264], ["O", "2i", 0.453, 0.5176, 0.8661], ["S", "2i", 0.2414, 0.1793, 0.1052]], "relaxed_in": "r²SCAN+rVV10", "starting_structure": "a measured one from the Crystallography Open Database"}, "ground_state": {"method": "r²SCAN+rVV10", "program": "dft", "energy_above_hull_meV_per_atom": 296, "magnetic_order": "none"}, "notes_on_the_results": {"notes": ["Without the coupling, neither edge is a threefold level that lies clear of the other bands, so no split-off energy is given.", "The remaining notes are on the crystal's structure and ground state.", "Its volume ends 8% smaller than in the measured structure from which it began. The calculation leaves out thermal and zero-point expansion."]}, "run_times": {"this_property": ["r²SCAN single point, 2 runs (64 atoms): 17 s (18 k-points) and 74 s (64 k-points) on 16 vCPUs (Intel Xeon).", "r²SCAN single point with band energies, 3 runs (64 atoms, 18 k-points): from 38 s (bands at 39 k-points) to 2.0 min (bands at 64 k-points) on 16 vCPUs (Intel Xeon), summing to 3.3 min.", "r²SCAN+SOC single point with band energies (64 atoms, 18 k-points, with a search for the band edges over many further k-points): 77 s on 16 vCPUs (Intel Xeon).", "Together these used 98 vCPU-minutes."]}}